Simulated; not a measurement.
{"formula": "Cu4Sn7S16", "space_group": "R3m", "property": "Mössbauer parameters", "of": {"nucleus": "119Sn"}, "method": {"name": "r²SCAN", "program": "dft", "known_error": "In our tests its isomer shifts missed 27 measured ones by 0.12 mm/s on average, and its splittings were typically a quarter off, and too large for tin(II)."}, "notes": ["The parameters are for atoms at rest. Velocities are for the γ ray of 23.87 keV. The splitting has the sign of eQVzz, for the excited level's tabulated quadrupole moment Q of −132 mb (Stone, IAEA, INDC(NDS)-0833, 2021). A site's number counts its element's sites in the structure's order.", "The isomer shift is against CaSnO₃ or SnO₂, from the density at the nucleus by a straight line that is fitted to the measured shifts of 27 sites. How well it ranks similar crystals hasn't been tested.", "Spin–orbit coupling is left out, which can move the gradients at and beside Sn. In our tests it moved some heavy elements' by next to nothing, and Bi's in Bi₂Se₃ by over half.", "Where the asymmetry is near 1, the signs and Vzz's axis say little.", "The remaining notes are on the crystal's structure and ground state.", "r²SCAN puts Cu's and Ag's filled d levels too high, so such a compound's gap is typically 0.6 to 1.1 eV too narrow, and can close."], "caution": "The crystal's structure or ground state is in some doubt; see the notes after the results.", "values": {"sites": {"Sn1": {"isomer_shift_mm_per_s": 1.2, "quadrupole_splitting_mm_per_s": 0.05, "Vzz_1e21_V_per_m2": -0.58, "asymmetry": 0, "Vzz_axis": "along c"}, "Sn2": {"isomer_shift_mm_per_s": 1.33, "quadrupole_splitting_mm_per_s": -0.1, "Vzz_1e21_V_per_m2": 1.09, "asymmetry": 0.85, "Vzz_axis": "at 52° to its shortest bond (to S)"}, "Sn3": {"isomer_shift_mm_per_s": 1.29, "quadrupole_splitting_mm_per_s": -0.36, "Vzz_1e21_V_per_m2": 4.33, "asymmetry": 0.19, "Vzz_axis": "towards a neighbouring S"}}, "mean_isomer_shift_mm_per_s": 1.29}, "structure": {"cell": {"a": 7.382, "c": 36.37}, "sites": [["Cu", "3a", 0, 0, 0], ["Cu", "3a", 0, 0, 0.1076], ["Cu", "3a", 0, 0, 0.295], ["Cu", "3a", 0, 0, 0.5875], ["Sn", "3a", 0, 0, 0.7981], ["Sn", "9b", 0.1634, 0.8366, 0.3776], ["Sn", "9b", 0.1659, 0.8341, 0.8799], ["S", "3a", 0, 0, 0.1713], ["S", "3a", 0, 0, 0.4191], ["S", "3a", 0, 0, 0.6725], ["S", "3a", 0, 0, 0.9207], ["S", "9b", 0.159, 0.841, 0.2533], ["S", "9b", 0.1616, 0.8384, 0.7538], ["S", "9b", 0.171, 0.829, 0.5049], ["S", "9b", 0.1736, 0.8264, 0.0038]], "relaxed_in": "r²SCAN", "starting_structure": "a calculated one from the Materials Project"}, "ground_state": {"method": "r²SCAN", "program": "dft", "energy_above_hull_meV_per_atom": 13, "magnetic_order": "none"}, "notes_on_the_results": {"notes": ["By Löwdin's projections, Sn1's valence shell holds 1.19 s and 1.98 p electrons, of which the p orbital along the axis of Vzz holds 0.66 electrons, and the two across it 0.66 each on average; Sn2's valence shell holds 1.22 s and 1.97 p electrons, of which the p orbital along the axis of Vzz holds 0.65 electrons, and the two across it 0.66 each on average; Sn3's valence shell holds 1.21 s and 1.97 p electrons, of which the p orbital along the axis of Vzz holds 0.64 electrons, and the two across it 0.66 each on average. These counts move charge from anions to cations, so they compare only between sites with like neighbours, and to about 0.03 electron. In our tests an imbalance of under 0.2 electron followed the gradient poorly. In a few test crystals an s electron was worth about +3.6 mm/s of shift, and a p electron −0.4.", "The remaining notes are on the crystal's structure and ground state.", "The ground state's band edges weren't searched for again with spin–orbit coupling, so its gap with that may be too wide."]}, "run_times": {"this_property": ["r²SCAN single point with electric field gradients, 2 runs (27 atoms): 27 s (108 k-points) and 33 s (196 k-points) on 16 vCPUs (AMD EPYC).", "r²SCAN single point (27 atoms, 196 k-points): 47 s on 16 vCPUs (AMD EPYC).", "Together these used 29 vCPU-minutes."]}}